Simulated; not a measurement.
{"material": "amorphous Sb₅₉S₂₉Te₁₂", "family": "selector and phase-change alloys", "design": {"base": "Sb", "second": "S", "second_percent": 29, "third": "Te", "third_percent": 12, "fourth": null, "fourth_percent": 0}, "nominal_atomic_percent": {"S": 29.0, "Sb": 59.0, "Te": 12.0}, "method": "One cell of this glass, which learned potentials quenched from the melt and DFT then relaxed. One cell's values scatter about the glass's. The melts were cooled under a load, which was chosen to bring six trial glasses near their measured densities. So fast a quench leaves more disorder than a real glass has, and the composition may really crystallise or unmix. The cells were relaxed in r²SCAN+rVV10 at one k-point, without spin, first by VASP and then more tightly by our DFT code, which moved this cell's atoms by up to 0.10 Å. The density, the neighbours, the spectrum and HSE06's levels are our DFT code's, of the cells as it left them. The moduli, the formation energy and any dielectric constant are VASP's, of the cells as VASP had left them. A cell counts as relaxed if no force is over 0.15 eV/Å. A learned potential proposes how the ions follow a strain or a field, and directions in which it slides are pinned. That can leave one cell's modulus a fifth too high. The moduli are Voigt's averages, an upper bound. Neighbours are counted within 0.4 Å of the sum of their covalent radii but not across four-membered rings, and their means are over the atoms. The mean bond length averages each kind of bond's median. The formation energy is from the elements' crystals and molecules, whose runs had their own cutoff and k-meshes, with no correction. The electrons' responses are plain r²SCAN's. The spectrum is our DFT code's, of independent electrons on a 2×2×2 mesh, with the empty bands raised by HSE06's shift. Tauc's line is fitted where α is 100,000 to 400,000 per cm. The index is at 1550 nm, from that spectrum alone. The index leaves out the defects' absorption, below the Tauc gap or under 0.25 eV in r²SCAN. A nearly gapless cell's index can be a fifth from the others'. In plain r²SCAN this cell's gap is 0.31 eV at Γ, but 0.22 eV on the spectrum's mesh, so a gap at Γ overstates its band gap.", "check_against_measurements": {"summary": "Against measurements on chalcogenide films and glasses, this method's mean error, and its root-mean-square error in a change, were: density 3% low and 4% (32 cases, and 1 with no value); Young's modulus 14% low and 20% (32 cases); index 7% high and 11% (18 cases); dielectric constant κ 4% high and 24% (8 cases, and 2 with no value); Tauc gap 22% low and 29% (27 cases). Over amorphous materials of all sorts, they were 1% high and 2% for 50 bond lengths, and 1% high and 13% for 53 coordination numbers. Between like materials the Tauc gap did no better than predicting no change. There were too few cases to judge dielectric constant κ. No formation energy or thermal conductivity was compared. The check didn't have our DFT code's relaxation, spectra and levels, so the errors with those are untested.", "properties": {"density": {"bar": "met", "least_change_taken_as_resolved": "10%"}, "Young's modulus": {"bar": "missed, with an error in a change of 20%, against a bar of 13% and 44% for predicting no change", "least_change_taken_as_resolved": "22%"}, "refractive index": {"bar": "missed, with an error in a change of 11%, against a bar of 3.5% and 22% for predicting no change", "least_change_taken_as_resolved": "13%"}, "mean bond length": {"bar": "missed, with an error in a change of 2.7% among films, against a bar of 2% and 22% for predicting no change", "least_change_taken_as_resolved": "4%"}, "mean coordination number": {"bar": "missed, with an error in a change of 13% (15% among films), against a bar of 10% and 69% for predicting no change", "least_change_taken_as_resolved": "17%"}}, "failed": {"Tauc gap, between like materials": "an error in a change of 29%, against a bar of 9% and 24% for predicting no change"}}, "atoms_in_the_cell": {"S": 29, "Sb": 58, "Te": 12}, "density_g_per_cm3": 5.226, "youngs_modulus_gpa": null, "mean_coordination": 2.727, "mean_bond_length_angstrom": 2.71, "formation_energy_ev_per_atom": -0.043, "refractive_index": 4.582, "tauc_gap_ev": 0.639, "bulk_modulus_gpa": null, "shear_modulus_gpa": null, "hse06_gap_between_levels_at_gamma_ev": 0.491, "failures": ["It gave no response to a field. The electrons didn't reach self-consistency."], "structure_from_the_learned_potential": {"cubic_cell_side_angstrom": 14.316, "positions_angstrom": {"S": [[1.39, 6.738, 7.633], [1.435, 8.032, 10.834], [13.842, 5.797, 2.87], [3.688, 10.436, 10.86], [0.809, 13.776, 14.246], [2.571, 3.731, 6.893], [6.594, 3.086, 5.852], [9.84, 4.754, 6.376], [0.77, 7.591, 0.143], [7.902, 11.696, 1.21], [2.438, 10.609, 0.715], [5.361, 9.229, 2.645], [12.976, 11.386, 4.506], [4.139, 5.1, 9.838], [2.596, 11.522, 3.78], [7.383, 2.6, 9.662], [6.203, 11.924, 4.51], [7.461, 5.467, 12.41], [13.153, 3.859, 7.658], [12.863, 9.594, 8.903], [12.558, 2.33, 13.179], [13.763, 5.496, 12.287], [12.345, 0.836, 5.507], [4.368, 7.177, 5.931], [12.462, 8.498, 12.19], [3.614, 13.568, 12.135], [8.011, 8.308, 0.016], [0.956, 13.285, 6.248], [0.293, 12.003, 11.053]], "Sb": [[11.165, 5.688, 0.377], [6.544, 8.795, 9.96], [13.716, 14.14, 12.098], [4.742, 11.69, 2.552], [1.209, 0.511, 8.23], [10.303, 6.757, 2.966], [10.038, 8.705, 5.629], [9.296, 3.52, 0.602], [9.41, 8.973, 10.266], [7.99, 5.016, 2.769], [11.275, 2.528, 2.43], [6.387, 0.046, 5.127], [9.19, 11.159, 13.46], [4.186, 3.681, 11.879], [13.415, 3.376, 11.114], [0.072, 2.244, 6.179], [13.974, 13.151, 2.09], [7.241, 6.292, 8.584], [11.218, 13.998, 1.886], [4.75, 3.575, 4.245], [2.025, 8.264, 4.091], [5.71, 2.799, 1.64], [5.504, 1.324, 10.702], [0.655, 9.913, 13.373], [13.381, 3.734, 0.884], [13.467, 7.366, 10.16], [7.812, 9.45, 2.221], [3.214, 12.17, 6.055], [2.57, 12.492, 10.123], [11.878, 10.532, 10.899], [1.947, 6.328, 12.588], [9.306, 10.627, 7.713], [10.684, 10.941, 3.782], [12.696, 7.715, 6.069], [10.066, 6.856, 8.369], [11.921, 5.175, 4.803], [13.513, 8.314, 3.352], [7.002, 0.272, 12.955], [8.09, 0.813, 8.128], [3.638, 0.92, 4.703], [6.833, 7.501, 5.988], [12.428, 12.922, 6.538], [9.449, 1.333, 11.973], [6.283, 6.485, 0.003], [8.762, 2.926, 4.611], [9.713, 13.57, 9.975], [3.026, 8.258, 1.303], [4.751, 11.441, 12.824], [3.823, 1.616, 7.561], [1.815, 1.865, 0.434], [1.841, 4.711, 8.995], [10.898, 2.915, 7.856], [1.825, 5.358, 3.781], [3.489, 7.969, 8.081], [10.935, 13.576, 13.362], [6.513, 10.117, 7.319], [7.291, 12.092, 11.501], [9.649, 6.682, 12.31]], "Te": [[0.625, 1.86, 2.955], [4.518, 7.988, 12.738], [10.536, 4.629, 10.32], [1.819, 2.073, 11.284], [7.641, 0.882, 2.622], [12.814, 10.845, 0.644], [12.24, 0.418, 9.369], [9.615, 12.873, 5.583], [3.041, 4.81, 1.229], [1.817, 10.178, 7.501], [5.955, 13.287, 8.311], [4.146, 0.495, 1.169]]}}, "structure_relaxed_by_dft": {"cubic_cell_side_angstrom": 14.464, "positions_angstrom": {"S": [[1.386, 6.689, 7.858], [1.401, 8.193, 11.007], [14.006, 5.874, 2.815], [3.791, 10.538, 10.901], [0.691, 14.061, 14.438], [2.645, 3.765, 6.995], [6.764, 3.22, 5.839], [9.979, 4.93, 6.39], [0.812, 7.682, 0.136], [8.099, 11.809, 1.25], [2.453, 10.72, 0.752], [5.385, 9.433, 2.746], [13.173, 11.474, 4.574], [4.115, 4.825, 10.029], [2.691, 11.595, 3.953], [7.162, 2.622, 9.999], [6.392, 12.123, 4.509], [7.692, 5.508, 12.545], [13.338, 3.856, 7.56], [12.887, 9.894, 9.084], [12.461, 2.531, 13.109], [13.689, 5.643, 12.235], [12.712, 0.745, 5.48], [4.423, 7.153, 6.125], [12.602, 8.691, 12.371], [3.638, 13.494, 12.565], [7.827, 8.566, 14.341], [1.1, 13.36, 6.352], [0.285, 12.197, 11.3]], "Sb": [[11.242, 5.882, 0.351], [6.714, 8.874, 10.044], [13.869, 14.336, 12.316], [4.787, 11.886, 2.682], [1.331, 0.462, 8.305], [10.428, 6.894, 2.996], [10.219, 8.783, 5.673], [9.463, 3.647, 0.616], [9.565, 8.991, 10.285], [8.158, 5.14, 2.762], [11.616, 2.666, 2.293], [6.515, 0.03, 5.278], [9.326, 11.272, 13.606], [4.053, 3.468, 12.12], [13.289, 3.56, 11.003], [0.216, 2.196, 6.234], [14.065, 13.338, 2.133], [7.354, 6.326, 8.736], [11.315, 14.286, 1.949], [4.818, 3.594, 4.346], [2.05, 8.308, 4.074], [5.742, 2.91, 1.686], [5.427, 1.14, 10.978], [0.622, 10.061, 13.568], [13.444, 3.935, 0.479], [13.551, 7.59, 10.312], [7.807, 9.511, 2.148], [3.252, 12.116, 6.285], [2.617, 12.649, 10.47], [11.815, 10.676, 11.094], [1.916, 6.42, 12.675], [9.565, 10.588, 7.813], [10.886, 11.064, 3.838], [12.891, 7.857, 6.068], [10.186, 6.732, 8.345], [12.045, 5.311, 4.87], [13.719, 8.359, 3.324], [7.006, 0.076, 13.169], [8.147, 1.09, 8.385], [3.771, 0.924, 4.805], [6.876, 7.478, 6.142], [12.583, 13.027, 6.604], [9.444, 1.287, 12.271], [6.33, 6.586, 14.32], [8.837, 2.966, 4.501], [9.764, 13.882, 10.12], [3.042, 8.382, 1.35], [4.887, 11.334, 12.972], [3.916, 1.668, 7.64], [1.791, 2.099, 0.529], [1.825, 4.594, 9.129], [11.12, 2.76, 7.699], [1.785, 5.381, 3.794], [3.467, 7.91, 8.268], [11.054, 13.722, 13.608], [6.736, 10.11, 7.4], [7.384, 12.123, 11.636], [9.847, 6.714, 12.345]], "Te": [[0.609, 1.92, 3.028], [4.507, 7.865, 12.609], [10.525, 4.308, 10.124], [1.66, 2.076, 11.453], [7.74, 1.048, 2.55], [12.927, 11.024, 0.67], [12.291, 0.477, 9.325], [9.869, 13.047, 5.547], [3.022, 4.864, 1.266], [1.821, 10.173, 7.715], [6.152, 13.58, 8.156], [4.17, 0.651, 1.132]]}}, "structure_as_vasp_had_left_it": {"cubic_cell_side_angstrom": 14.455, "positions_angstrom": {"S": [[1.37, 6.684, 7.857], [1.397, 8.208, 11.0], [14.0, 5.875, 2.811], [3.776, 10.518, 10.931], [0.684, 14.041, 14.424], [2.65, 3.766, 6.997], [6.757, 3.196, 5.835], [9.976, 4.919, 6.385], [0.802, 7.675, 0.132], [8.068, 11.818, 1.226], [2.442, 10.716, 0.752], [5.371, 9.411, 2.73], [13.165, 11.477, 4.563], [4.117, 4.87, 10.027], [2.666, 11.591, 3.966], [7.192, 2.619, 9.966], [6.379, 12.101, 4.497], [7.678, 5.505, 12.55], [13.341, 3.87, 7.536], [12.872, 9.877, 9.07], [12.471, 2.52, 13.106], [13.707, 5.641, 12.242], [12.705, 0.753, 5.488], [4.406, 7.137, 6.115], [12.584, 8.682, 12.359], [3.623, 13.523, 12.507], [7.907, 8.525, 14.382], [1.091, 13.36, 6.399], [0.267, 12.179, 11.295]], "Sb": [[11.24, 5.873, 0.347], [6.683, 8.866, 10.03], [13.85, 14.338, 12.291], [4.759, 11.868, 2.677], [1.347, 0.484, 8.35], [10.412, 6.896, 2.988], [10.203, 8.779, 5.668], [9.456, 3.632, 0.606], [9.543, 8.99, 10.274], [8.145, 5.122, 2.764], [11.602, 2.656, 2.302], [6.508, 0.023, 5.264], [9.304, 11.249, 13.587], [4.103, 3.513, 12.12], [13.315, 3.556, 11.006], [0.237, 2.19, 6.237], [14.058, 13.317, 2.146], [7.345, 6.31, 8.726], [11.299, 14.262, 1.946], [4.813, 3.591, 4.336], [2.046, 8.314, 4.082], [5.734, 2.895, 1.671], [5.431, 1.16, 10.95], [0.617, 10.053, 13.547], [13.452, 3.923, 0.499], [13.542, 7.583, 10.299], [7.805, 9.536, 2.18], [3.246, 12.113, 6.297], [2.595, 12.616, 10.432], [11.803, 10.673, 11.083], [1.922, 6.424, 12.661], [9.535, 10.599, 7.8], [10.875, 11.057, 3.825], [12.887, 7.859, 6.066], [10.181, 6.741, 8.331], [12.044, 5.307, 4.857], [13.704, 8.366, 3.313], [7.013, 0.081, 13.149], [8.157, 1.066, 8.355], [3.752, 0.916, 4.798], [6.865, 7.46, 6.12], [12.573, 13.023, 6.612], [9.453, 1.3, 12.242], [6.34, 6.591, 14.347], [8.845, 2.948, 4.506], [9.77, 13.852, 10.109], [3.036, 8.37, 1.344], [4.871, 11.372, 12.978], [3.937, 1.668, 7.643], [1.785, 2.051, 0.517], [1.823, 4.592, 9.134], [11.12, 2.772, 7.699], [1.795, 5.379, 3.79], [3.458, 7.903, 8.264], [11.05, 13.704, 13.586], [6.705, 10.101, 7.373], [7.373, 12.112, 11.6], [9.835, 6.713, 12.338]], "Te": [[0.601, 1.914, 3.032], [4.527, 7.899, 12.637], [10.546, 4.327, 10.133], [1.693, 2.11, 11.489], [7.733, 1.028, 2.555], [12.905, 11.02, 0.66], [12.304, 0.469, 9.319], [9.856, 13.049, 5.533], [3.024, 4.855, 1.249], [1.801, 10.164, 7.715], [6.133, 13.558, 8.164], [4.17, 0.611, 1.138]]}}, "notes_on_the_results": {"why_null": "Values of youngs_modulus_gpa, bulk_modulus_gpa and shear_modulus_gpa that aren't known to be sound are left out."}, "run_times": ["melt and quench on a learned NEP in LAMMPS, and an anneal on PET-MAD-S 1.6, 6 runs (99 to 101 atoms): 964 to 1,378 s each on 4 vCPUs (AMD EPYC).", "r²SCAN+rVV10 relaxation in our DFT code, 6 runs (99 to 101 atoms): 47 to 150 s each on 8 vCPUs (AMD EPYC, Intel Xeon).", "r²SCAN optical spectrum and HSE06 levels in our DFT code, 6 runs (99 to 101 atoms): 109 to 281 s each on 16 vCPUs (AMD EPYC)."]}